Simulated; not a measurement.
{"formula": "Mg7Cu2Ga2", "space_group": "C2/m", "property": "Bader charges", "method": {"name": "r²SCAN, with Bader's analysis of the density", "program": "our DFT code", "known_error": "In our tests on over 100 crystals, our DFT code's and VASP's mean charges of an element differed by 0.01 e in the median, and by about 0.3 e at most, in perchlorates, where our DFT code's match a calculation with all the electrons."}, "notes": ["Sites are numbered by element in the order of the structure's list, and are given only where an element's atoms differ by 0.05 e or more.", "A Bader charge is not an oxidation state: in a salt it's usually smaller, and in an alloy it also counts how the atoms share the space.", "Our own script averages the atoms' charges, and gives any maximum of the density on a bond between two like atoms of a non-metal or metalloid to those atoms.", "Electrons between the atoms, as in an electride, count as an atom's unless the density has a maximum there."], "structure": {"cell": {"a": 7.041, "b": 8.228, "c": 7.598, "beta": 111.41}, "sites": [["Mg", "2a", 0, 0, 0], ["Mg", "4i", 0.1682, 0, 0.4378], ["Mg", "8j", 0.2188, 0.3119, 0.183], ["Cu", "4h", 0, 0.3015, 0.5], ["Ga", "4i", 0.407, 0, 0.2177]], "relaxed_in": "r²SCAN", "starting_structure": "a calculated one from the Alexandria database"}, "values": {"mean_charges_e": {"Mg": 1.32, "Cu": -1.81, "Ga": -2.8}, "charges_of_unlike_sites_e": {"Mg1": 0.74, "Mg2": 1.45, "Mg3": 1.4}, "mean_basin_volumes_Å3": {"Mg": 8.9, "Cu": 29.6, "Ga": 41.6}}, "ground_state": {"method": "r²SCAN", "program": "our DFT code", "energy_above_hull_meV_per_atom": 79, "magnetic_order": "none"}, "run_times": {"this_property": ["Our DFT code, r²SCAN single point with Bader charges (11 atoms, 432 k-points): 17 s on 16 vCPUs (AMD EPYC)."]}}